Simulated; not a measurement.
{"formula": "RhSnRuO6", "space_group": "P4_2nm", "property": "plasma frequency and Fermi velocity", "method": {"name": "r²SCAN", "program": "The DFT code and BoltzTraP2 26.3.1", "known_error": "In our tests on 28 metals, its plasma frequencies missed the measured ones by 13% in the median and were mostly too high, most of all in the magnets Fe and FeSn, at 1.7 and 2.6 times the measured."}, "notes": ["BoltzTraP2 interpolated the bands from 256 irreducible k-points. The sums over the Fermi surface are at 300 K, without spin–orbit coupling. The plasma frequency is Drude's, unscreened. All electrons are taken to have one mean free path λ, which isn't calculated. Correlations that make electrons heavier are left out.", "These are the figures of the magnetic order that is given, and can change much with that order.", "The remaining notes are on the crystal's structure and ground state.", "Without a U, r²SCAN can turn an insulating oxide or halide with moments into a metal.", "The magnetic orders were compared without spin–orbit coupling, which is strong on Ru, and can change which is lowest.", "r²SCAN can give a metal moments that are too large, or that the real one lacks, and can choose the wrong order."], "caution": "Some of these results are doubtful; see the notes after them.", "structure": {"cell": {"a": 4.584, "c": 9.454}, "sites": [["Rh", "2a", 0, 0, 0], ["Sn", "2a", 0, 0, 0.3317], ["Ru", "2a", 0, 0, 0.6638], ["O", "4c", 0.1858, 0.1858, 0.8308], ["O", "4c", 0.1954, 0.1954, 0.5028], ["O", "4c", 0.1999, 0.1999, 0.1625]], "relaxed_in": "r²SCAN", "starting_structure": "a calculated one from the Alexandria database"}, "values": {"plasma_frequency_eV": 0.77, "rms_fermi_velocity_1e5_m_per_s": 1.07, "resistivity_times_mean_free_path_1e-16_ohm_m2": 93.3, "lowest_plasma_frequency_eV": 0.72, "highest_plasma_frequency_eV": 0.87, "resistivity_times_mean_free_path_along_best_axis_1e-16_ohm_m2": 77.5, "resistivity_times_mean_free_path_along_worst_axis_1e-16_ohm_m2": 104, "spin_polarisation_of_current_percent": 37}, "ground_state": {"method": "r²SCAN", "program": "dft", "energy_above_hull_meV_per_atom": 73, "magnetic_order": "ferrimagnetic"}, "notes_on_the_results": {"notes": ["The plasma frequency is 0.72 eV in the ab plane and 0.87 along c, with a root mean square of 0.77.", "The resistivity times λ is 104 × 10⁻¹⁶ Ω m² in the ab plane and 77.5 along c, with a harmonic mean of 93.3.", "The mean plasma frequency is 0.64 eV for the majority spin and 0.43 eV for the minority spin, which add in squares. In these sums the two spins have 0.16 and 0.06 states per eV and atom, with root-mean-square velocities of 1.04 and 1.15 × 10⁵ m/s. With one relaxation time, the current's spin polarisation is 37%, in favour of the majority spin.", "In this method it has few carriers, whose number rests on a slight overlap of the bands, so these figures are only rough."]}, "run_times": {"this_property": ["r²SCAN single point with band energies, 5 runs (18 atoms, 512 k-points, spin-polarised): from 36 s (bands at 108 k-points) to 81 s (bands at 320 k-points) on 16 vCPUs (AMD EPYC), summing to 4.8 min.", "BoltzTraP2, band interpolation and Boltzmann transport, 3 runs (18 atoms, 11 bands): from 4 s (50 irreducible k-points) to 5 s (256 irreducible k-points) on 4 vCPUs (AMD EPYC), summing to 13 s.", "Together these used 78 vCPU-minutes."]}}